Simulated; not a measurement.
{"formula": "NiBi", "space_group": "P6_3/mmc", "property": "surface energy and work function", "of": {"face": "(0 0 0 1)", "termination": "half a plane of Bi, with Ni at 1.31 Å beneath it as cut"}, "method": {"name": "r²SCAN on a slab", "program": "dft", "known_error": "In our r²SCAN tests, work functions were 0.2 eV too low on average and up to 0.7 (37 faces of 16 crystals), and five elements' mean surface energies within 21% of measurement; compounds' are untested."}, "notes": ["The slab has no spin, so any moment that Ni would take up at the face is left out.", "The surface stress is rough: in our test on one face of a metal, it went from 0.8 to 1.9 N/m with the mesh and the thickness.", "The cut leaves half of one plane on each side, and a face that ends in a whole plane can have very different values.", "The cut breaks 20.4 Ni–Bi (2.71 Å) and 6.8 Ni–Ni (2.62 Å) bonds per nm², for the two new faces together.", "The slab is bare and stoichiometric. A learned potential (PET-OMat) chose its cut and starting positions, from which r²SCAN relaxed it. A reconstruction may have been missed, and no other thickness was tried.", "The values leave out spin–orbit coupling."], "values": {"surface_energy_J_per_m2": 1.07, "work_function_eV": 4.45, "tensile_surface_stress_averaged_over_directions_N_per_m": 1.2, "outer_atoms_move_out_from_slab_middle_A": {"Bi": -0.06}}, "structure": {"cell": {"a": 4.116, "c": 5.242}, "sites": [["Ni", "2a", 0, 0, 0], ["Bi", "2c", "1/3", "2/3", 0.25]], "relaxed_in": "r²SCAN", "starting_structure": "a calculated one from the Materials Project", "slab": {"atoms": 24, "thickness_A": 15.7, "surface_cell": {"a": 4.12, "b": 7.13, "gamma": 90.0}}}, "ground_state": {"method": "r²SCAN", "program": "dft", "energy_above_hull_meV_per_atom": 24, "magnetic_order": "none"}, "notes_on_the_results": {"notes": ["Another cut of this face gives 1.1 J/m², as the mean of its two sides.", "Another cut of this face gives 1.07 J/m²."]}, "run_times": {"this_property": ["The learned potential PET-OMat, first guess at the structure, which DFT may not use (4 atoms): 9 s on 4 vCPUs (Intel Xeon).", "The learned potential PET-OMat, screening and relaxations of candidate slabs, 3 runs (at most 112 atoms): from 31 s (1 face) to 2.2 min (13 faces) on 16 vCPUs, summing to 3.3 min.", "r²SCAN relaxation in a fixed cell, 5 runs (cell with vacuum): from 12 s (12 atoms, 81 k-points, 5 steps) to 2.5 min (56 atoms, 20 k-points, 6 steps) on 16 vCPUs (AMD EPYC), summing to 4.8 min.", "r²SCAN single point, 6 runs: from 17 s (8 atoms, 1,456 k-points) to 2.3 min (56 atoms, 35 k-points, cell with vacuum) on 16 vCPUs (AMD EPYC), summing to 6.7 min.", "r²SCAN single point, 3 runs: from 11 s (4 atoms, 2,548 k-points) to 41 s (12 atoms, 196 k-points, cell with vacuum) on 4 vCPUs (AMD EPYC), summing to 91 s.", "Together these used 4.1 vCPU-hours.", "These runs were for 5 cuts of its faces together."]}}